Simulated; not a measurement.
{"formula": "La4GeSi3", "space_group": "Cm", "property": "Bader charges", "method": {"name": "r²SCAN, with Bader's analysis of the density", "program": "our DFT code", "known_error": "In our tests on over 100 crystals, our DFT code's and VASP's mean charges of an element differed by 0.01 e in the median, and by about 0.3 e at most, in perchlorates, where our DFT code's match a calculation with all the electrons."}, "notes": ["A Bader charge is not an oxidation state: in a salt it's usually smaller, and in an alloy it also counts how the atoms share the space.", "Our own script averages the atoms' charges, and gives any maximum of the density on a bond between two like atoms of a non-metal or metalloid to those atoms.", "Electrons between the atoms, as in an electride, count as an atom's unless the density has a maximum there."], "caution": "The crystal's structure or ground state is in some doubt; see the notes after the results.", "values": {"mean_charges_e": {"La": 1.24, "Ge": -1.27, "Si": -1.23}, "mean_basin_volumes_Å3": {"La": 25.2, "Ge": 27.6, "Si": 26.8}}, "structure": {"cell": {"a": 13.574, "b": 4.605, "c": 6.678, "beta": 90.31}, "sites": [["La", "2a", 0, 0, 0], ["La", "2a", 0.1008, 0, 0.4985], ["La", "2a", 0.2742, 0, 0.9973], ["La", "2a", 0.824, 0, 0.5036], ["Ge", "2a", 0.4547, 0, 0.3113], ["Si", "2a", 0.4586, 0, 0.692], ["Si", "2a", 0.6409, 0, 0.8131], ["Si", "2a", 0.6456, 0, 0.1837]], "relaxed_in": "r²SCAN", "starting_structure": "a calculated one from the Open Quantum Materials Database"}, "ground_state": {"method": "r²SCAN", "program": "our DFT code", "energy_above_hull_meV_per_atom": 10, "magnetic_order": "ferromagnetic", "kind_of_order_is_decided_in_this_method": false}, "notes_on_the_results": {"notes": ["The remaining notes are on the crystal's structure and ground state.", "Learned potentials relaxed some other structures of this formula and put them higher, and DFT didn't calculate them, so one may still be lower.", "The magnetic order is undecided, since a rougher run with opposed spins, which are slight within the atomic spheres, ended near or below parallel spins and wasn't followed up. DFT often gives a metal weak moments that the real one lacks, so this one's may not be real."]}, "run_times": {"this_property": ["Our DFT code, r²SCAN single point with Bader charges, 2 runs (8 atoms, 432 k-points, spin-polarised): 58 s to 1.8 min each on 16 vCPUs (AMD EPYC)."]}}